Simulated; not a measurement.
{"molecule": "MoCp2H2", "what": "How bis(cyclopentadienyl)dihydridomolybdenum ionises, takes up an electron and breaks into ions, in the gas", "formula": "C10H12Mo", "ligands": {"Cp": "cyclopentadienyl"}, "about": "Each species is calculated as one molecule in vacuum, in its lowest form found. Molecules are chosen to fill series, and some have never been made.", "series": ["The ions of MCp2H2, in the gas", "The ions of MoH2X2, in the gas", "The ions of MoCp2X2, in the gas", "The ions of MoCpₙH2, in the gas", "The ions of MoCp2Hₙ, in the gas", "Ions by the loss of Cp from MCp2H2, in the gas", "Ions by the loss of X from MoH2X2, in the gas", "Ions by the loss of Cp from MoCp2X2, in the gas", "Ions by the loss of Cp from MoCp2Hₙ, in the gas", "Ions by the loss of H from MCp2H2, in the gas", "Ions by the loss of H from MoH2X2, in the gas", "Ions by the loss of X from MoCp2X2, in the gas", "Ions by the loss of H from MoCpₙH2, in the gas"], "method": {"program": "PySCF 2.15.1, with density fitting. Our own code converges most of its orbitals, by direct minimisation, moves the atoms, and does some of its sums in a faster order.", "structures": "Relaxed in ωB97X-D3(BJ) and def2-TZVP (def2-SVP on C and H past 12 atoms), with core potentials beyond Kr, and with diffuse s and p functions for an anion. Differences of its forces gave the harmonic vibrations. Hirshfeld's charges and spins rest on spherical, spin-restricted Hartree–Fock atoms in their ground configurations, with fractional fillings.", "search": "A neutral's shapes, conformers and spins were searched with the learned potential OrbMol-v2, and then with DFT. Each ion was relaxed in its likely spins, first in def2-SVP, from the neutral's structure, from forms that the potential proposed and, with up to 8 atoms, from stretched and bent ones. It's the lowest form that any start reached, even if its bonds changed. Other isomers weren't searched for, and may lie lower.", "energies": "Differences of single points on those structures, with all electrons and scalar relativity (X2C), in x2c-TZVPPall with diffuse s, p and d functions (on H, x2c-TZVPall with a diffuse s). Each electronic state is the lowest found in ωB97X-D3(BJ), and the other methods start from it. Open shells are unrestricted, and so is a singlet where that was found to lower it. The main method is ωB97M-V, whose VV10 term is added after convergence, and B2GP-PLYP is a double hybrid. Each species has the spin that is lowest in ωB97M-V, unless all three other functionals put another lower. PBE0, and r²SCAN more so, tend to spread a hole or an extra electron too widely, which makes such ions too stable. An anion counts only if it holds its electron, in ωB97M-V and at its own structure, since the energy of one that doesn't depends on the basis.", "shared_terms": "Every method's value includes the same spin–orbit shift, from two-component X2C with Boettger's screening, in a split-valence basis, with 30% exact and 70% non-collinear Slater exchange, whose spin part is scaled where a transition metal's spin would otherwise change. In tests that scaling itself lowered a state by up to 0.14 eV (2% of an ionisation energy), and which states had it isn't recorded. The shift can also miss much of a degenerate level's lowering, which matters most in small radicals of heavy metals. Adiabatic values and thresholds are for 0 K, with the same unscaled zero-point energies. Vertical ones have none. An affinity is positive where the anion lies below the neutral.", "neutrals_whose_search_was_refined_in_PBE0-D3(BJ)_in_dft": ["MoCp2H2", "MoCpH2", "Cp", "MoCp2H"]}, "checks_against_measurements": ["On 24 measured vertical ionisation energies of transition metals' compounds (d⁰ and d¹⁰ halides and oxides, metallocenes and two carbonyls), ωB97M-V is off by a mean of 0.22 eV (2.3%), which passes the limit of 5% that was set beforehand, as do its trends. It had no case like this one, so this counts as unchecked.", "On 23 measured adiabatic ionisation energies of transition metals' compounds (small oxides, carbonyls, Cp compounds and three monofluorides), ωB97M-V is off by a mean of 0.22 eV (2.9%), which passes the limit of 5% that was set beforehand, as do its trends. It had no case like this one, so this counts as unchecked.", "On 36 measured adiabatic electron affinities of transition metals' compounds (mostly oxides and carbonyls, with only two halides), ωB97M-V is off by a mean of 0.20 eV (9.8%), which passes the limit of 12% that was set beforehand, as do its trends. It had no case like this one, so this counts as unchecked.", "On 14 measured vertical detachment energies (two thirds of them of metal halides' closed-shell anions), ωB97M-V is off by a mean of 0.13 eV (2.7%), but that is too few to judge. It gave no value for 1 more. Its mean signed error is -2.0%, and its largest is 0.22 eV. Its differences between related molecules are 17% off, and 5 of the 5 that are clearly not zero have the right sign. The other methods' mean errors are PBE0-D3(BJ) 11.1% on 14, r²SCAN-D4 15.0% on 14, B2GP-PLYP-D3(BJ) 5.4% on 14, CCSD(T) 1.2% on 14.", "On 16 measured thresholds of dissociative ionisation (of halomethanes, three hydrides and three carbonyls), ωB97M-V is off by a mean of 0.25 eV (2.1%), which passes the limit of 3% that was set beforehand, as do its trends. It had no case like this one, so this counts as unchecked.", "Vertical affinities and the other thresholds have no check of their own."], "check_of_the_search": "120 of these molecules, of up to 25 atoms, were drawn at random and calculated again from other starts, with twice the search. Of 63 main-group ones, 59 kept their ionisation energies and adiabatic affinity within 0.05 eV (about 0.5% of an ionisation energy), and in 1 a value changed by over 0.2 eV or only one search found the ion. Of 57 with a transition metal, 54 kept their ionisation energies and adiabatic affinity within 0.05 eV (about 0.5% of an ionisation energy), and in none a value changed by over 0.2 eV or only one search found the ion.", "check_in_a_second_code": "Psi4 1.11 repeated ωB97M-V's single points for 56 small molecules drawn at random, from its own first guess and with no search for the electronic state. Of 99 adiabatic ionisation energies and affinities, 88 agree within 0.02 eV (about 0.2% of an ionisation energy, or 1% of an affinity), and 9 differ by over 0.1 eV. In 8 of those Psi4's total energies are the higher, as they would be if it stopped in a higher state. The median difference is 0.3 meV. ", "doubts": ["Some of these results are doubtful; see the notes after them."], "ionisation": {"vertical_ionisation_energy": {"eV": {"ωB97M-V": 6.32, "PBE0-D3(BJ)": 6.27, "r²SCAN-D4": 6.29, "B2GP-PLYP-D3(BJ)": 6.38}, "agreement": "They agree on its sign, and span 0.11 eV (2% of ωB97M-V's).", "of_which_eV": {"spin–orbit": 0.0}}, "adiabatic_ionisation_energy": {"eV": {"ωB97M-V": 6.15, "PBE0-D3(BJ)": 6.1, "r²SCAN-D4": 6.11, "B2GP-PLYP-D3(BJ)": 6.22}, "agreement": "They agree on its sign, and span 0.12 eV (2% of ωB97M-V's).", "of_which_eV": {"zero-point": 0.02, "spin–orbit": 0.0}}, "the_ion's_relaxation_from_the_neutral's_structure_in_ωB97M-V_eV": -0.19, "the_orbital_that_is_emptied_in_ωB97M-V": {"percent_on": {"Mo 4d": 80, "C 2p": 17}, "rms_radius_Å": 1.5, "without_that_electron_it_is_a": "doublet"}}, "attachment": {"adiabatic_electron_affinity": {"eV": {"ωB97M-V": -0.51, "PBE0-D3(BJ)": -0.57, "r²SCAN-D4": -0.41, "B2GP-PLYP-D3(BJ)": -0.7}, "agreement": "They agree on its sign, and span 0.29 eV (57% of ωB97M-V's).", "of_which_eV": {"zero-point": 0.19, "spin–orbit": 0.0}}, "anion's_vertical_detachment_energy": {"eV": {"ωB97M-V": 0.68, "PBE0-D3(BJ)": 0.68, "r²SCAN-D4": 0.69, "B2GP-PLYP-D3(BJ)": 0.54}, "agreement": "They agree on its sign, and span 0.15 eV (22% of ωB97M-V's).", "of_which_eV": {"spin–orbit": 0.0}}, "the_extra_electron's_orbital_in_the_relaxed_anion_in_ωB97M-V": {"percent_on": {"Mo 4d": 61, "C 2p": 32}, "rms_radius_Å": 1.9, "without_that_electron_it_is_a": "singlet"}, "notes": ["At the neutral's structure, MoCp2H2⁻ isn't bound in these calculations, so no vertical affinity is given.", "In ωB97M-V the anion lies above the neutral and a free electron, so it's at best metastable."]}, "breaking": {"a_threshold_is": "The least energy that an electron has to bring, for two parts at rest in their lowest forms. An ion can appear later than that, since no barrier or rate of breaking is calculated, and attachment happens only at the molecule's resonances, which aren't calculated either. A negative threshold means that the step gives out energy. To break a bond into neutrals or an ion pair, an electron usually has to excite the molecule first, which can take several eV more than the energy given. Only the breaks that are listed were calculated, and another, such as one within a ligand or the loss of H2 or HX, may need less.", "breaks": [{"parts": [{"species": "MoCpH2", "name": "(cyclopentadienyl)dihydridomolybdenum", "spins": {"MoCpH2": "quartet", "MoCpH2⁺": "triplet", "MoCpH2⁻": "quintet"}, "in_ωB97M-V_eV": {"adiabatic ionisation energy, to MoCpH2⁺ (rearranged)": 6.64, "adiabatic electron affinity": 1.11}, "notes": ["MoCpH2⁺ has 1 new H–H contact at a bonding distance (0.88 Å).", "In the search's def2-SVP, the lowest form with the neutral's bonds is a triplet 0.5 eV higher, which may not be a minimum."]}, {"species": "Cp", "name": "cyclopentadienyl radical", "spins": {"Cp": "doublet", "Cp⁺": "triplet", "Cp⁻": "singlet"}, "in_ωB97M-V_eV": {"adiabatic ionisation energy": 8.32, "adiabatic electron affinity": 1.78}}], "thresholds": [{"bond dissociation energy at 0 K": "MoCp2H2 → MoCpH2 + Cp", "eV": {"ωB97M-V": 4.89, "PBE0-D3(BJ)": 4.88, "r²SCAN-D4": 4.77, "B2GP-PLYP-D3(BJ)": 5.48}, "agreement": "They agree on its sign, and span 0.71 eV (15% of ωB97M-V's).", "of_which_eV": {"zero-point": -0.38, "spin–orbit": 0.0}}, {"dissociative ionisation": "e⁻ + MoCp2H2 → MoCpH2⁺ (rearranged) + Cp + 2 e⁻", "eV": {"ωB97M-V": 11.53, "PBE0-D3(BJ)": 11.5, "r²SCAN-D4": 11.51, "B2GP-PLYP-D3(BJ)": 12.04}, "agreement": "They agree on its sign, and span 0.54 eV (5% of ωB97M-V's).", "of_which_eV": {"zero-point": -0.15, "spin–orbit": -0.01}, "dissociation_energy_of_MoCp2H2⁺_into_these_in_ωB97M-V_eV": 5.38}, {"dissociative ionisation": "e⁻ + MoCp2H2 → MoCpH2 + Cp⁺ + 2 e⁻", "eV": {"ωB97M-V": 13.21, "PBE0-D3(BJ)": 13.13, "r²SCAN-D4": 12.96, "B2GP-PLYP-D3(BJ)": 13.66}, "agreement": "They agree on its sign, and span 0.70 eV (5% of ωB97M-V's).", "of_which_eV": {"zero-point": -0.3, "spin–orbit": 0.0}, "dissociation_energy_of_MoCp2H2⁺_into_these_in_ωB97M-V_eV": 7.06}, {"dissociative attachment": "e⁻ + MoCp2H2 → MoCpH2⁻ + Cp", "eV": {"ωB97M-V": 3.77, "PBE0-D3(BJ)": 3.81, "r²SCAN-D4": 3.64, "B2GP-PLYP-D3(BJ)": 4.43}, "agreement": "They agree on its sign, and span 0.79 eV (21% of ωB97M-V's).", "of_which_eV": {"zero-point": -0.47, "spin–orbit": 0.0}, "dissociation_energy_of_MoCp2H2⁻_into_these_in_ωB97M-V_eV": 3.26}, {"dissociative attachment": "e⁻ + MoCp2H2 → MoCpH2 + Cp⁻", "eV": {"ωB97M-V": 3.11, "PBE0-D3(BJ)": 3.15, "r²SCAN-D4": 3.08, "B2GP-PLYP-D3(BJ)": 3.64}, "agreement": "They agree on its sign, and span 0.56 eV (18% of ωB97M-V's).", "of_which_eV": {"zero-point": -0.38, "spin–orbit": 0.0}, "dissociation_energy_of_MoCp2H2⁻_into_these_in_ωB97M-V_eV": 2.59}, {"ion pair": "e⁻ + MoCp2H2 → MoCpH2⁺ (rearranged) + Cp⁻ + e⁻", "eV": {"ωB97M-V": 9.74, "PBE0-D3(BJ)": 9.77, "r²SCAN-D4": 9.82, "B2GP-PLYP-D3(BJ)": 10.2}, "agreement": "They agree on its sign, and span 0.46 eV (5% of ωB97M-V's).", "of_which_eV": {"zero-point": -0.15, "spin–orbit": -0.01}}]}, {"parts": [{"species": "MoCp2H", "name": "bis(cyclopentadienyl)hydridomolybdenum", "spins": {"MoCp2H": "doublet", "MoCp2H⁺": "triplet", "MoCp2H⁻": "singlet"}, "in_ωB97M-V_eV": {"adiabatic ionisation energy": 6.02, "adiabatic electron affinity": 0.58}}, {"species": "H", "name": "hydrogen atom", "spins": {"H": "doublet", "H⁺": "singlet", "H⁻": "singlet"}, "in_ωB97M-V_eV": {"adiabatic ionisation energy": 13.45, "adiabatic electron affinity": 0.76}}], "thresholds": [{"bond dissociation energy at 0 K": "MoCp2H2 → MoCp2H + H", "eV": {"ωB97M-V": 2.77, "PBE0-D3(BJ)": 2.7, "r²SCAN-D4": 2.77, "B2GP-PLYP-D3(BJ)": 2.88}, "agreement": "They agree on its sign, and span 0.18 eV (6% of ωB97M-V's).", "of_which_eV": {"zero-point": -0.27, "spin–orbit": 0.0}}, {"dissociative ionisation": "e⁻ + MoCp2H2 → MoCp2H⁺ + H + 2 e⁻", "eV": {"ωB97M-V": 8.79, "PBE0-D3(BJ)": 8.69, "r²SCAN-D4": 8.78, "B2GP-PLYP-D3(BJ)": 8.97}, "agreement": "They agree on its sign, and span 0.28 eV (3% of ωB97M-V's).", "of_which_eV": {"zero-point": -0.23, "spin–orbit": 0.0}, "dissociation_energy_of_MoCp2H2⁺_into_these_in_ωB97M-V_eV": 2.64}, {"dissociative ionisation": "e⁻ + MoCp2H2 → MoCp2H + H⁺ + 2 e⁻", "eV": {"ωB97M-V": 16.22, "PBE0-D3(BJ)": 16.34, "r²SCAN-D4": 16.38, "B2GP-PLYP-D3(BJ)": 16.46}, "agreement": "They agree on its sign, and span 0.24 eV (1% of ωB97M-V's).", "of_which_eV": {"zero-point": -0.27, "spin–orbit": 0.0}, "dissociation_energy_of_MoCp2H2⁺_into_these_in_ωB97M-V_eV": 10.07}, {"dissociative attachment": "e⁻ + MoCp2H2 → MoCp2H⁻ + H", "eV": {"ωB97M-V": 2.19, "PBE0-D3(BJ)": 2.14, "r²SCAN-D4": 2.16, "B2GP-PLYP-D3(BJ)": 2.07}, "agreement": "They agree on its sign, and span 0.12 eV (5% of ωB97M-V's).", "of_which_eV": {"zero-point": -0.36, "spin–orbit": 0.0}, "dissociation_energy_of_MoCp2H2⁻_into_these_in_ωB97M-V_eV": 1.67}, {"dissociative attachment": "e⁻ + MoCp2H2 → MoCp2H + H⁻", "eV": {"ωB97M-V": 2.01, "PBE0-D3(BJ)": 2.12, "r²SCAN-D4": 2.09, "B2GP-PLYP-D3(BJ)": 2.38}, "agreement": "They agree on its sign, and span 0.37 eV (18% of ωB97M-V's).", "of_which_eV": {"zero-point": -0.27, "spin–orbit": 0.0}, "dissociation_energy_of_MoCp2H2⁻_into_these_in_ωB97M-V_eV": 1.49}, {"ion pair": "e⁻ + MoCp2H2 → MoCp2H⁺ + H⁻ + e⁻", "eV": {"ωB97M-V": 8.03, "PBE0-D3(BJ)": 8.11, "r²SCAN-D4": 8.1, "B2GP-PLYP-D3(BJ)": 8.46}, "agreement": "They agree on its sign, and span 0.43 eV (5% of ωB97M-V's).", "of_which_eV": {"zero-point": -0.23, "spin–orbit": 0.0}}]}], "notes": ["In ωB97M-V the lowest dissociative ionisation here is e⁻ + MoCp2H2 → MoCp2H⁺ + H + 2 e⁻, at 8.79 eV. It's the lowest in the other methods too.", "In ωB97M-V the lowest dissociative attachment here is e⁻ + MoCp2H2 → MoCp2H + H⁻, at 2.01 eV. Another is lower in B2GP-PLYP-D3(BJ)."]}, "structures": [{"species": "MoCp2H2", "spin": "singlet", "in_ωB97X-D3(BJ)": {"parts": [{"part": "Mo", "count": 1, "Hirshfeld_charge_e": 0.35}, {"part": "Cp", "count": 2, "distances_Å": {"Mo–C": [2.224, 2.263, 2.264, 2.313, 2.314]}, "Hirshfeld_charge_e": -0.07}, {"part": "H", "count": 2, "distances_Å": {"Mo–H": 1.672}, "Hirshfeld_charge_e": -0.11}], "angles_degrees": {"Cp–Mo–Cp": [152], "Cp–Mo–H": [101], "H–Mo–H": [75]}, "zero_point_energy_eV": 5.116, "atoms_Å": "Mo 0.000 0.000 0.000; C -1.648 1.551 -0.051; C -1.591 0.933 1.243; C -0.334 1.255 1.854; C 0.373 2.083 0.935; C -0.427 2.263 -0.224; H -2.482 1.532 -0.749; H -2.388 0.351 1.702; H 0.001 0.973 2.850; H 1.365 2.503 1.091; H -0.148 2.843 -1.101; C -1.029 -1.928 0.409; C 0.317 -2.057 0.889; C 1.171 -1.980 -0.248; C 0.371 -1.799 -1.407; C -0.998 -1.760 -1.015; H -1.928 -1.991 1.020; H 0.631 -2.237 1.915; H 2.257 -2.042 -0.232; H 0.744 -1.699 -2.424; H -1.852 -1.675 -1.683; H 0.497 0.536 -1.504; H 1.642 0.276 0.158"}}, {"species": "MoCp2H2⁺", "spin": "doublet", "⟨S²⟩_in_ωB97M-V": 0.76, "starts_relaxed": {"by the learned potential": 28, "by DFT": 3}, "in_ωB97X-D3(BJ)": {"parts": [{"part": "Mo", "count": 1, "Hirshfeld_charge_e": 0.53, "Hirshfeld_spin": 0.85}, {"part": "Cp", "count": 2, "distances_Å": {"Mo–C": [2.296, 2.296, 2.3, 2.302, 2.302]}, "Hirshfeld_charge_e": 0.28, "Hirshfeld_spin": 0.07}, {"part": "H", "count": 2, "distances_Å": {"Mo–H": 1.658}, "Hirshfeld_charge_e": -0.04, "Hirshfeld_spin": 0.01}], "angles_degrees": {"Cp–Mo–Cp": [152], "Cp–Mo–H": [102], "H–Mo–H": [63]}, "zero_point_energy_eV": 5.133, "atoms_Å": "Mo 0.000 0.000 0.000; C -0.669 1.786 1.278; C -1.674 0.785 1.371; C -1.097 -0.361 1.989; C 0.266 -0.070 2.285; C 0.536 1.255 1.847; H -0.801 2.795 0.891; H -2.705 0.880 1.028; H -1.613 -1.295 2.212; H 0.979 -0.743 2.763; H 1.476 1.792 1.964; C -0.037 -0.532 -2.233; C -1.138 -1.184 -1.613; C -0.621 -2.112 -0.664; C 0.802 -2.041 -0.699; C 1.168 -1.065 -1.666; H -0.094 0.205 -3.033; H -2.192 -1.003 -1.828; H -1.211 -2.775 -0.031; H 1.491 -2.629 -0.092; H 2.182 -0.801 -1.960; H 0.012 1.385 -0.912; H 1.464 0.743 -0.227"}}, {"species": "MoCp2H2⁻", "spin": "doublet", "⟨S²⟩_in_ωB97M-V": 0.76, "spins_relaxed": ["doublet", "quartet"], "starts_relaxed": {"by the learned potential": 54, "by DFT": 6}, "in_ωB97X-D3(BJ)": {"parts": [{"part": "Mo", "count": 1, "Hirshfeld_charge_e": 0.32, "Hirshfeld_spin": 0.67}, {"part": "Cp", "count": 1, "distances_Å": {"Mo–C": [2.183, 2.351, 2.352, 2.781, 2.782]}, "Hirshfeld_charge_e": -0.55, "Hirshfeld_spin": 0.23}, {"part": "Cp", "count": 1, "distances_Å": {"Mo–C": [2.313, 2.315, 2.316, 2.364, 2.365]}, "Hirshfeld_charge_e": -0.43, "Hirshfeld_spin": 0.08}, {"part": "H", "count": 2, "distances_Å": {"Mo–H": 1.714}, "Hirshfeld_charge_e": -0.17, "Hirshfeld_spin": 0.01}], "angles_degrees": {"Cp–Mo–Cp": [130], "Cp–Mo–H": [108, 111], "H–Mo–H": [73]}, "zero_point_energy_eV": 4.926, "atoms_Å": "Mo 0.000 0.000 0.000; C -1.764 1.460 0.532; C -2.150 0.629 1.648; C -1.068 0.519 2.516; C 0.037 1.275 1.976; C -0.448 1.976 0.813; H -2.436 1.830 -0.243; H -3.090 0.076 1.726; H -1.015 -0.136 3.391; H 0.976 1.478 2.491; H 0.050 2.795 0.297; C -0.719 -2.103 0.638; C 0.713 -2.084 0.711; C 1.204 -1.937 -0.621; C 0.101 -1.827 -1.498; C -1.100 -1.903 -0.731; H -1.401 -2.228 1.478; H 1.323 -2.230 1.602; H 2.251 -1.856 -0.909; H 0.161 -1.647 -2.571; H -2.114 -1.886 -1.130; H -0.006 0.778 -1.527; H 1.578 0.617 -0.260"}}], "notes_on_the_results": {"doubts": ["The double hybrid lies 0.62 eV outside the other functionals' range for e⁻ + MoCp2H2 → MoCpH2⁻ + Cp. Either side may be wrong, as where one determinant describes a species badly."]}, "run_times": ["ωB97X-D3(BJ) relaxations of a neutral species, with its vibrations, and its single points in four functionals and with spin–orbit coupling, and its ions at that structure, its Hartree–Fock orbitals and its dipole in small fields, in PySCF, 2 runs (22 to 23 atoms): 1,473 to 3,142 s each on 16 vCPUs (AMD EPYC, Intel Xeon).", "search over the ions' shapes, conformers and spins, with the learned potential OrbMol-v2, 4 runs (10 to 23 atoms): 28 to 306 s each on 4 vCPUs (AMD EPYC).", "ωB97X-D3(BJ) relaxations of a cation, with its vibrations, and its single points in four functionals and with spin–orbit coupling, in PySCF, 2 runs (22 to 23 atoms): 1,479 to 2,246 s each on 16 vCPUs (AMD EPYC, Intel Xeon).", "ωB97X-D3(BJ) relaxations of an anion, with its vibrations, and its single points in four functionals and with spin–orbit coupling, in PySCF, 2 runs (22 to 23 atoms): 2,040 to 2,809 s each on 16 vCPUs (AMD EPYC).", "ωB97X-D3(BJ) relaxations of a neutral species, with its vibrations, and its single points in four functionals and with spin–orbit coupling, and its ions at that structure, its Hartree–Fock orbitals and its dipole in small fields, in PySCF (13 atoms): 566 s on 8 vCPUs (AMD EPYC).", "ωB97X-D3(BJ) relaxations of a cation, with its vibrations, and its single points in four functionals and with spin–orbit coupling, in PySCF (13 atoms): 877 s on 8 vCPUs (AMD EPYC).", "ωB97X-D3(BJ) relaxations of an anion, with its vibrations, and its single points in four functionals and with spin–orbit coupling, in PySCF (13 atoms): 770 s on 8 vCPUs (AMD EPYC).", "ωB97X-D3(BJ) relaxations of a neutral species, with its vibrations, and its single points in four functionals and with spin–orbit coupling, and its ions at that structure, its Hartree–Fock orbitals and its dipole in small fields, in PySCF, 2 runs (1 to 10 atoms): 6 to 519 s each on 4 vCPUs (AMD EPYC).", "ωB97X-D3(BJ) relaxations of a cation, with its vibrations, and its single points in four functionals and with spin–orbit coupling, in PySCF, 2 runs (1 to 10 atoms): 4 to 537 s each on 4 vCPUs (AMD EPYC).", "ωB97X-D3(BJ) relaxations of an anion, with its vibrations, and its single points in four functionals and with spin–orbit coupling, in PySCF, 2 runs (1 to 10 atoms): 4 to 441 s each on 4 vCPUs (AMD EPYC)."]}